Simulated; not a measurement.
{"formula": "Zr2Be2Cd", "space_group": "Cmmm", "property": "electric field gradients and quadrupole couplings", "method": {"name": "r²SCAN", "program": "dft", "known_error": "In our tests on 74 crystals, 83 quadrupole couplings of various elements lay typically 10% from the measured ones, and within 25% four times in five, though small ones can be far off."}, "notes": ["The gradients are for atoms at rest. Vzz is the tensor's principal value of largest size. A coupling is the size of eQVzz/h, for the isotope's tabulated quadrupole moment Q (Stone, IAEA, INDC(NDS)-0833, 2021)."], "caution": "Some of these results are doubtful; see the notes after them.", "structure": {"cell": {"a": 3.428, "b": 12.61, "c": 3.885}, "sites": [["Zr", "4i", 0, 0.1432, 0], ["Be", "4j", 0, 0.298, 0.5], ["Cd", "2c", 0.5, 0, 0.5]], "relaxed_in": "r²SCAN", "starting_structure": "a calculated one from the Alexandria database"}, "values": {"sites": {"Zr": {"Vzz_1e21_V_per_m2": 2.53, "asymmetry": 0.48, "isotope": "91Zr", "quadrupole_coupling_size_MHz": 10.8, "highest_NQR_line_MHz": 3.1}, "Be": {"Vzz_1e21_V_per_m2": -0.18, "asymmetry": 0.06, "Vzz_axis": "along c", "isotope": "9Be", "quadrupole_coupling_size_MHz": 0.236, "highest_NQR_line_MHz": 0.118}, "Cd": {"Vzz_1e21_V_per_m2": -10.6, "asymmetry": 0.92}}}, "ground_state": {"method": "r²SCAN", "program": "dft", "energy_above_hull_meV_per_atom": 12, "magnetic_order": "none"}, "notes_on_the_results": {"notes": ["At Zr and Cd, a coarser mesh of k-points may change the gradient by up to a quarter, or by 0.04 × 10²¹ V/m² where it is small.", "Where the asymmetry is near 1, Vzz's sign and axis say little.", "The remaining notes are on the crystal's structure and ground state.", "Started from a learned potential's guess instead, DFT relaxes the crystal into another form, with space group Cmmm and 16.67 Å³ per atom, which is 12 meV per atom lower.", "The crystal lies 12 meV per atom above another structure of this formula, one from Alexandria in space group Cmmm too, with much the same sites."]}, "run_times": {"this_property": ["r²SCAN single point with electric field gradients (5 atoms, 4,608 k-points): 12 s on 16 vCPUs (Intel Xeon).", "r²SCAN single point with electric field gradients (5 atoms, 2,304 k-points): 26 s on 4 vCPUs (Intel Xeon).", "Together these used 4.9 vCPU-minutes."]}}